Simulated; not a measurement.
{"formula": "TlCrHfSe4", "space_group": "P2/m", "property": "magnetic ground state among collinear orders", "method": {"name": "r²SCAN+rVV10", "program": "dft", "known_error": "On insulators without a U in our tests, it told rightly whether a magnet has a net moment or is an antiferromagnet in 124 of 135, missed measured ordered moments by 0.4 μB on average, and gave an order to 9 of 22 that really have none. Its competing phases and elements may have used any of our builds. Put on one zero, their energies agreed within 0.13 meV per atom in nine of ten, but about one magnetic run in fifty ended in another state."}, "notes": ["The moments are spins alone, and a site's is that within a sphere whose radius is about 0.4 of its atom's shortest bond.", "A label such as Se1 counts that element's sites, in the structure's order.", "The values with spin–orbit coupling rest on a further run, with no atom moved and the spins started along c. All the others leave it out.", "Without a U, the gap in r²SCAN+rVV10 of a compound with moments on an open d shell can be several times too narrow.", "With spin–orbit coupling a gap in r²SCAN+rVV10 is usually too narrow, so it needn't be nearer the real one than the gap without."], "caution": "Some of these results are doubtful; see the notes after them.", "values": {"magnetic_order": "antiferromagnetic", "kind_of_order_is_decided_in_this_method": true, "net_moment_μB_per_formula_unit": 0.0, "site_moments_μB": {"Cr": [2.92, -2.92], "Se1": [0.03, -0.03], "Se2": [0.06, -0.06]}, "with_spin_orbit": {"sizes_of_spin_moments_μB": {"Cr": 2.92}}, "without_it_on_the_same_k_points": {"sizes_of_spin_moments_μB": {"Cr": 2.92}}, "list_of_orders": [{"order": "the ground state's order (spins opposed in none of the Cr–Cr pairs at 3.76 Å, all at 6.39 Å and all at 7.90 Å)", "energy_meV_per_magnetic_atom": -8.7}, {"order": "spins opposed in none of the Cr–Cr pairs at 3.76 Å, all at 6.39 Å and none at 7.90 Å", "energy_meV_per_magnetic_atom": -8.6}, {"order": "spins opposed in none of the Cr–Cr pairs at 3.76 Å, all at 6.39 Å and half at 7.90 Å", "energy_meV_per_magnetic_atom": -8.3}, {"order": "spins opposed in none of the Cr–Cr pairs at 3.76 Å, none at 6.39 Å and all at 7.90 Å", "energy_meV_per_magnetic_atom": -0.2}, {"order": "parallel spins", "energy_meV_per_magnetic_atom": 0}, {"order": "spins opposed in all of the Cr–Cr pairs at 3.76 Å, none at 6.39 Å and all at 7.90 Å", "energy_meV_per_magnetic_atom": 15.3}]}, "structure": {"cell": {"a": 6.386, "b": 3.762, "c": 7.9, "beta": 91.41}, "sites": [["Tl", "1a", 0, 0, 0], ["Cr", "1c", 0, 0, 0.5], ["Hf", "1h", 0.5, 0.5, 0.5], ["Se", "2m", 0.3337, 0, 0.693], ["Se", "2n", 0.1481, 0.5, 0.3166]], "relaxed_in": "r²SCAN+rVV10", "starting_structure": "a calculated one, made by putting other elements into a structure from the Materials Project or the Crystallography Open Database and relaxing it with the learned potential PET-OMat"}, "ground_state": {"method": "r²SCAN+rVV10", "program": "dft", "energy_above_hull_meV_per_atom": 17}, "notes_on_the_results": {"notes": ["By their coarse meshes of k-points, the list's energies can be several meV off.", "Spins are parallel out to 3.76 Å, and opposed in all of the Cr–Cr pairs at 6.39 Å and in all at 7.41 Å. The spins form alternating (1 0 −1) layers, 5.0 Å apart.", "This is the lowest state found from ten collinear starts. The list's distances and energies, per Cr, are from rougher runs with fewer k-points, on the structure relaxed from parallel spins. With the two compared states relaxed and with the full k-points, this state lies 8.4 meV per Cr below parallel spins. The list leaves out further states, from +16.0 up."]}}